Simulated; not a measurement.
{"fragment": "CCCCC", "formula": "C5", "face": "Al₃Ti(110)", "about": "Part of a survey of atoms and small clusters of C, B, Si and P, some with N or O, which a precursor or co-reactant might leave in the thermal atomic layer deposition of Al3Ti on itself. The slab was cut from the crystal at rev-vdW-DF2's lattice (a = 3.833, c = 8.610 Å), and is 8.1 Å thick, with its lowest 57% of atoms held and Al outermost. In rev-vdW-DF2 it had the lowest surface energy of 23 endings of 9 low-index faces that aren't polar, each in its smallest cell, at chemical potentials midway between those of the film's equilibria with its two neighbouring solids. In rev-vdW-DF2's tests of this slab with Cl, CO and an adatom, a finer k-mesh than the energies' moved an energy of adsorption by up to 0.03 eV (1.9%), a wider cell (where the site was the same) by 0.007 eV (0.5%), and more held layers by 0.07 eV (4.5%), where the percentages are of those energies' mean size.", "method": "Plane-wave PAW DFT. rev-vdW-DF2 made the structures and vibrations, from starts that learned potentials proposed, and r²SCAN+rVV10, optB88-vdW and RPBE are single points on those structures. optB88-vdW is close kin to rev-vdW-DF2, so their agreement shows little, and RPBE has no dispersion, so it binds large fragments too weakly. A star marks what is adsorbed. Each fragment is alone in its cell on a clean face, where a film that grows is crowded and rough. Energies are electronic, with no zero-point energy unless they say so. The slab is Al66Ti18, with its lowest 48 atoms held, in a cell of 1.40 nm² by 22.5 Å, with a dipole correction. Its k-mesh is 2×2 shifted for structures and 3×3 shifted for energies, which are extrapolated from a Gaussian smearing of 0.2 eV. Each energy had a search for lower electronic states. rev-vdW-DF2's also tested for a magnet, and the other methods have spin only where it found one. Free molecules and solids were relaxed in rev-vdW-DF2 too, in cells and meshes of their own, and each method has one cutoff for them and the slab. Atoms count as bonded within 1.22 times the sum of their covalent radii plus 0.1 Å, and hollows of different stacking aren't told apart. Wavenumbers are with the slab held still, so by the reduced mass the stretch of a bond to one of its atoms is too low, by up to about half where that atom is much the lighter.", "search": "The learned potential PET-MAD relaxed 112 starts, which were made by docking it at random sites. It then tried 96 changes to the lowest. Another learned potential relaxed 144 more starts. DFT relaxed 5 of the proposed structures.", "known_errors": ["Against 9 binding energies of H, O and small molecules on Ru, Rh and Ir, derived from measurements, the mean absolute error was 0.33 eV (29% of the mean size) in rev-vdW-DF2, 0.49 (43%) in r²SCAN+rVV10, 0.33 (29%) in optB88-vdW and 0.29 (25%) in RPBE. In rev-vdW-DF2, all of them were too strong. RPBE's error is mostly that of NH₃ and two alkanes, which it binds too weakly or not at all. In rev-vdW-DF2, 7 differences between them of over 0.2 eV (0.61 on average) were 25% off, and 100% had the right sign. So rev-vdW-DF2 missed our pass mark (0.2 eV and 25%, with differences under 50% off and 85% right in sign). Trends between faces are barely tested. No measured case had a halogen, a precursor or a large ligand, or was on Mo or a compound.", "No measured case had B, Si, P, a bare cluster or a C–C scission, and the error in an energy of formation grows with each atom.", "A random 75 early fragments were searched again, about three times as hard and from another seed. In rev-vdW-DF2 that found a state over 0.1 eV lower (3% of a mean formation energy) in 6 of them, by at most 0.8 eV. The larger ones among them had had about 50 to 65 starts on PET-MAD, where later ones have 112."], "formation_energy_eV": {"reaction": "5 CH4(g) → CCCCC* + 10 H2(g)", "rev-vdW-DF2": 8.28, "r²SCAN+rVV10": 9.4, "optB88-vdW": 8.13, "RPBE": 10.02, "range": "1.89 eV, 21% of their mean size (1.27 eV without RPBE)", "signs": "agree"}, "formation_energy_per_atom_eV": {"rev-vdW-DF2": 1.66, "r²SCAN+rVV10": 1.88, "optB88-vdW": 1.63, "RPBE": 2.0}, "in_rev-vdW-DF2": {"bonded": "C to 2 Al and 1 Ti; C to 1 Al and 1 Ti (×2); C to 2 Al; C to 3 Al and 1 Ti", "bonds_to_the_slab_Å": {"C1–Al(s)": [1.88, 2.06], "C1–Ti(s)": [2.28], "C2–Al(s)": [2.15], "C2–Ti(s)": [2.22], "C3–Al(s)": [1.96], "C3–Ti(s)": [2.56], "C4–Al(s)": [2.1, 2.15], "C5–Al(s)": [2.01, 2.21, 2.24], "C5–Ti(s)": [2.08]}, "own_bonds_Å": {"C1–C2": 1.41, "C2–C3": 1.42, "C3–C4": 1.47, "C4–C5": 1.43}, "bader_charge_e": -5.61, "bader_charges_e": {"C1": -1.6, "C2": -0.68, "C3": -0.77, "C4": -0.91, "C5": -1.66}, "work_function_eV": {"clean": 4.3, "with_it": 4.35}, "d_band_centre_of_the_bonded_atoms_when_clean_eV": 1.23, "largest_move_of_a_slab_atom_Å": 0.57, "wavenumbers_cm-1": "256 292 312 352 415 440 514 568 585 603 702 932 1129 1159 1275", "poses_and_their_eV_above_it_on_the_structures_mesh": [["C to 2 Al and 1 Ti; C to 1 Al and 1 Ti (×2); C to 2 Al; C to 3 Al and 1 Ti", 0.0], ["C to 3 Al and 1 Ti (×2); C to 2 Al and 1 Ti; C to 1 Al and 1 Ti; C to 3 Al", 0.29], ["C to 2 Al and 1 Ti; C to 1 Al and 1 Ti; C to 1 Al; C to 2 Al; C to 3 Al and 1 Ti", 0.5]], "structure_Å": "C1 0.00 0.00 0.70; C2 0.24 1.38 0.89; C3 1.59 1.83 0.76; C4 2.66 0.86 0.52; C5 4.02 1.13 0.17; Ti(s) 0.30 1.05 -1.30; Al(s) -1.24 -1.30 0.13; Al(s) 1.71 -1.04 0.24; Al(s) -0.98 3.00 0.20; Al(s) 1.89 3.70 0.27; Al(s) 2.96 1.05 -1.55; Ti(s) 5.62 1.07 -1.15; Al(s) 4.41 -1.07 0.07; Al(s) 4.52 3.29 0.04"}, "run_times": ["a search for a fragment's poses with the learned potential PET-MAD (89 atoms): 408 s on 16 vCPUs (AMD EPYC).", "relaxations with a learned potential, and not DFT (89 atoms): 14 s on one shared H100.", "rev-vdW-DF2 relaxation of a slab, 6 runs (84 to 89 atoms): 22 to 140 s each on 16 vCPUs (AMD EPYC, Intel Xeon).", "rev-vdW-DF2 single point on a slab, with a search for lower electronic states, 3 runs (84 to 89 atoms): 23 to 437 s each on 16 vCPUs (AMD EPYC, Intel Xeon).", "r²SCAN+rVV10 single point on a slab, with a search for lower electronic states, 2 runs (84 to 89 atoms): 80 to 110 s each on 16 vCPUs (AMD EPYC).", "optB88-vdW single point on a slab, with a search for lower electronic states, 2 runs (84 to 89 atoms): 43 to 80 s each on 16 vCPUs (AMD EPYC).", "RPBE single point on a slab, with a search for lower electronic states, 2 runs (84 to 89 atoms): 31 to 77 s each on 16 vCPUs (AMD EPYC, Intel Xeon).", "rev-vdW-DF2 force constants of an adsorbate by finite differences in the DFT code (89 atoms): 1,316 s on 16 vCPUs (Intel Xeon)."]}